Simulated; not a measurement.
{"formula": "Sr2AcPaO6", "space_group": "P2_1/c", "property": "effective masses", "method": {"name": "r²SCAN without spin–orbit coupling or phonons, as the bare bands' conductivity masses, averaged over each edge's carriers at 300 K", "program": "The DFT code and BoltzTraP2 26.3.1"}, "notes": ["A carrier's mass is the harmonic mean over directions.", "The distance to the next band is the least at one k-point, among the states within 0.1 eV of the edge.", "A density-of-states mass gives the effective density of states at 300 K, and can lie under the conductivity mass where a band isn't parabolic.", "Values are capped at 50 mₑ. A heavier mass is only rough, and the interpolation's noise can make it far too light.", "In reality an actinide's 5f bands are much changed by spin–orbit coupling and by correlation, which are left out, so the figures for any edge that is made of them are only a rough guide.", "Coordinates of k are in the reciprocal axes of the conventional cell.", "The remaining notes are on the crystal's structure and ground state.", "Few compounds of Pa have been made, so a missing competing phase is likelier than usual.", "Where empty 5f levels set the gap, that in r²SCAN can be far narrower than a hybrid functional's, and we haven't tested it against measurement.", "With spin–orbit coupling a gap in r²SCAN is usually too narrow, so it needn't be nearer the real one than the gap without."], "caution": "Some of these results are doubtful; see the notes after them.", "structure": {"cell": {"a": 6.115, "b": 6.349, "c": 10.722, "beta": 124.64}, "sites": [["Sr", "4e", 0.2303, 0.0474, 0.7431], ["Ac", "2a", 0, 0, 0], ["Pa", "2d", 0.5, 0, 0.5], ["O", "4e", 0.1529, 0.1762, 0.4452], ["O", "4e", 0.2458, 0.7164, 0.4218], ["O", "4e", 0.3934, 0.0676, 0.2696]], "relaxed_in": "r²SCAN", "starting_structure": "a calculated one from the Alexandria database"}, "values": {"electron_mass_mₑ": 31, "electron_masses_by_direction_mₑ": {"at 16° from a": 16, "at 16° from the normal to the ab plane": 43, "along b": "over 50"}, "electron_density_of_states_mass_mₑ": 16, "effective_density_of_conduction_states_at_300_K_per_cm3": 1.5e+21, "conduction_bottom_at": "zone-boundary point k = (0.5, 0, 0)", "distance_to_the_next_conduction_band_eV": 0.0, "hole_mass_mₑ": 2.3, "hole_masses_by_direction_mₑ": {"at 4° from a": 1.8, "along b": 2.0, "at 4° from the normal to the ab plane": 4.0}, "hole_density_of_states_mass_mₑ": 3.3, "effective_density_of_valence_states_at_300_K_per_cm3": 1.5e+20, "valence_top_at": "Γ", "distance_to_the_next_valence_band_eV": 0.0}, "ground_state": {"method": "r²SCAN", "program": "dft", "energy_above_hull_meV_per_atom": 21, "magnetic_order": "none"}, "notes_on_the_results": {"notes": ["Electrons, whose edge lies at the zone-boundary point k = (0.5, 0, 0): 16.2 mₑ at 16° from a, 42.8 at 16° from the normal to the ab plane and 84 along b, with a harmonic mean of 31.0. Their density-of-states mass, with all bands and valleys, is 15.5 mₑ. At the edge's own wavevector, the next band lies 0.06 eV higher. Among the states within 0.1 eV of the edge, that vertical distance falls to zero."], "on_the_method": {"known_error": "We have no test on bands as narrow as its electrons', whose masses depend strongly on the functional, and whose real carriers often hop as small polarons."}}, "run_times": {"this_property": ["r²SCAN single point with band energies, 5 runs (20 atoms, 36 k-points): from 20 s (bands at 48 k-points) to 1.9 min (bands at 320 k-points) on 16 vCPUs (Intel Xeon), summing to 5.8 min.", "r²SCAN single point with band energies (20 atoms, 36 k-points, bands at 14 k-points): 45 s on 4 vCPUs (Intel Xeon).", "BoltzTraP2, band interpolation and Boltzmann transport (20 atoms, 8 bands, 574 irreducible k-points): 17 s on 4 vCPUs (AMD EPYC).", "Together these used 97 vCPU-minutes."]}}